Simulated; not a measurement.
{"formula": "TlPbInCl6", "space_group": "P312", "property": "spin–orbit splittings at the band edges", "method": {"name": "r²SCAN with spin–orbit coupling", "program": "dft", "known_error": "In our tests on 11 semiconductors with no atom heavier than tellurium, r²SCAN's split-off energies were typically 5% under the measured ones (in Carrier and Wei, arXiv:cond-mat/0403409), while its gaps are usually too narrow, and its spin splittings have had only one test against measurement (Sakano et al., arXiv:1205.3005)."}, "notes": ["The bands, and so the gap, were made self-consistent with spin–orbit coupling, with no atom moved.", "Coordinates of k are in the reciprocal axes of the conventional cell.", "The remaining notes are on the crystal's structure and ground state.", "Without spin–orbit coupling, the gap in r²SCAN+rVV10 of a halide of Tl or Pb is typically about 10% too narrow.", "With spin–orbit coupling a gap in r²SCAN+rVV10 is usually too narrow, so it needn't be nearer the real one than the gap without."], "values": {"r²SCAN_gap_without_the_coupling_eV": 3.41, "r²SCAN_gap_with_the_coupling_eV": 3.25, "valence_top_at": "Γ", "conduction_bottom_at": "near k = (0.67, −0.33, 0.25)", "valence_spin_splitting_meV": 0, "valence_spin_splitting_coefficient_α_eV_Å": 0.06, "conduction_spin_splitting_meV": 200}, "structure": {"cell": {"a": 7.129, "c": 6.45}, "sites": [["Tl", "1a", 0, 0, 0], ["Pb", "1d", "1/3", "2/3", 0.5], ["In", "1f", "2/3", "1/3", 0.5], ["Cl", "6l", 0.387, 0.0376, 0.7303]], "relaxed_in": "r²SCAN+rVV10", "starting_structure": "a calculated one from the Alexandria database"}, "ground_state": {"method": "r²SCAN+rVV10", "program": "dft", "energy_above_hull_meV_per_atom": 51, "magnetic_order": "none"}, "notes_on_the_results": {"notes": ["Without the coupling, neither edge is a threefold level that lies clear of the other bands, so no split-off energy is given.", "Spins at the valence edge: the band's two branches lie within 1 meV of each other. Near Γ they part by 2αk, with a linear coefficient α of 0.06 eV Å along [0 0 1] and under 0.05 across it. The spins point towards the point or away from it, in a radial pattern, one way where k lies along [0 0 1] and the other way where it lies across that. Their component along any one axis makes up at most 42% of their squared length, with each direction of k weighted by its splitting squared. Rashba's pattern makes up 0% of the spins' squared length, with the same weights.", "Spins at the conduction edge: the band's two branches lie 200 meV apart, with their spins along [0 0 1]. The edge is a valley away from the k-points at which time reversal makes them meet, so it has no linear coefficient. Of such points the band comes nearest to the edge at L, 389 meV higher, near which its branches part by 2αk, with α of 0.59 eV Å along [0 1 1], 0.28 along [2 1 0], and next to nothing at right angles to both."]}, "run_times": {"this_property": ["r²SCAN single point, 2 runs (9 atoms): 7 s (4×4×4 k-mesh) and 24 s (150 k-points) on 4 vCPUs.", "r²SCAN single point with band energies, 2 runs (9 atoms, 4×4×4 k-mesh): 7 s (bands at 10 k-points) and 12 s (bands at 49 k-points) on 4 vCPUs (AMD EPYC).", "r²SCAN+SOC single point with band energies (9 atoms, 4×4×4 k-mesh, with a search for the band edges over many further k-points): 13 s on 16 vCPUs (AMD EPYC).", "Together these used 6.8 vCPU-minutes."]}}